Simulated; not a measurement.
{"material": "Ir(111) on YOF(0001) (rhombohedral oxyfluoride structure)", "family": "metal films on oxides and halides", "design": {"metal": "Ir(111)", "substrate": "YOF(0001)"}, "interface": "Ir(111) on YOF(0001) (rhombohedral oxyfluoride structure)", "metal_structure": "fcc", "model": "A clean film on a clean face, at 0 K. It is strained to a common cell with at least six of its atoms to a layer, and never to a smaller one or a multiple of that, even where the two lattices match, so it usually meets the face at many different sites. The work of adhesion is the work to part them, or twice the metal's surface energy if that is less. The contact angle follows from it by the Young–Dupré equation.", "method": "r²SCAN+rVV10 with PAW at 450 eV, in the DFT code. The learned potential PET-MAD searched for the face's reconstruction and the film's placing, and DFT relaxed the lowest that it found, with the ceramic's lower half held and the film's outer layers rigid. There is no dipole correction. Each material's crystal and surface energy, and an insulator's band edges, were calculated once beforehand, and aren't among this design's timed runs.", "check_against_measurements": {"summary": "The work of adhesion was compared with published wetting, mostly read at second hand (Harding 1970, Ogino 1973, Li 1992, Gladkikh 2015, and others). Nearly all is of liquid drops, whose works were divided by 0.78, the median ratio of the liquids' measured tensions to the calculated surface energies. On 46 pairs, changes were 0.73 J/m² off, against 0.84 for predicting none, but changes of substrate alone were no better than predicting none, and Fe, Co and Ni on silica came out about 1 J/m² too low. So the least change is supported only for a change of metal. A single contact angle, fitted to all pairs, does better, at 0.60. Pairs that reacted in the laboratory were left out, though some are allowed here, such as Ti on MgO. The angle was not scored, and the height and the barrier are unchecked. Three pairs that were found later, on Y₂O₃ and BaTiO₃, were missed by 0.4 to 0.6 J/m², and leave those figures nearly as they are. Only 16 of the listed crystals were compared, so the rest are unchecked, as are films of Sb, Bi and compounds.", "properties": {"work of adhesion": {"bar": "missed, with an error in a change of 0.73 J/m² where at most 0.45 was allowed, and 73% of signs right where 80% were needed", "least_change_taken_as_resolved": "0.8 J/m²"}}, "failed": {"a work of adhesion's change between two substrates": "an error in a change of 0.68 J/m², against a bar of 0.45 and 0.60 for predicting no change"}}, "known_limit": "The work to part is the strained film's, while the metal's surface energy is the unstrained one. The contact angle, the cap on the work of adhesion and any interface energy therefore mix the two, and may be biased where the strain changes the film's area by over 5%, as it does in this cell. The size of that bias wasn't calculated.", "work_of_adhesion_J_per_m2": 0.55, "work_to_part_J_per_m2": 0.55, "work_to_part_before_sides_relax_J_per_m2": 0.62, "work_to_part_by_PET_MAD_J_per_m2": 0.25, "given_back_as_sides_relax_J_per_m2": {"film": 0.02, "ceramic": 0.05}, "contact_angle_degrees": 144, "metal_surface_energy_J_per_m2": 2.91, "ceramic_surface_energy_mean_of_both_faces_J_per_m2": 0.68, "first_layer_above_highest_ceramic_atom_angstrom": 2.43, "first_layer_to_nearest_ceramic_atom": {"Ir–F": {"least_angstrom": 2.4, "mean_angstrom": 2.93, "film_atoms": 13, "film_atoms_near_the_least": 3, "near_means_within_angstrom": 0.35}, "Ir–Y": {"least_angstrom": 3.61, "mean_angstrom": 3.87, "film_atoms": 13, "film_atoms_near_the_least": 7, "near_means_within_angstrom": 0.35}, "Ir–O": {"least_angstrom": 4.2, "mean_angstrom": 4.39, "film_atoms": 13, "film_atoms_near_the_least": 12, "near_means_within_angstrom": 0.35}}, "in_the_top_angstrom_of_a_cell_of_the_bare_face": "1 F", "area_angstrom2": 86.9, "film_principal_strains": [0.0247, 0.0247], "angle_as_laid_between_film_shortest_in_plane_bond_and_face_shortest_repeat_degrees": 5.2, "k_mesh": [3, 3, 1], "electron_barrier_with_HSE06_edges_eV": 3.85, "ceramic_HSE06_gap_on_its_mesh_eV": 6.66, "barrier_range_over_the_middle_atoms_eV": 0.17, "barrier_definition": "The bulk's HSE06 conduction edge, lined up on the electrostatic potential at the slab's middle atoms, less the slab's r²SCAN+rVV10 Fermi level. The range is the span of those atoms' line-ups. That span is between single sites of a thin, relaxed slab, and isn't the mean's error. In 173 test designs the innermost atoms alone moved the mean by at most about 0.25 eV.", "bulk_HSE06_and_r2SCAN_edges_seconds_on_16_CPUs": 13, "crystals": ["YOF is indexed in R-3m, with a = 3.786 Å, c = 18.834 Å, as DFT relaxed it. It started from the Crystallography Open Database's entry 2106385, which PET-MAD relaxed first."], "structure_relaxed_by_PET_MAD": {"cell_angstrom": [[-1.893, 9.836, 0.0], [-7.572, -6.558, 0.0], [0.0, 0.0, 31.291]], "elements": ["F", "F", "F", "F", "F", "F", "F", "Y", "Y", "Y", "Y", "Y", "Y", "Y", "O", "O", "O", "O", "O", "O", "O", "O", "O", "O", "O", "O", "O", "O", "Y", "Y", "Y", "Y", "Y", "Y", "Y", "F", "F", "F", "F", "F", "F", "F", "F", "F", "F", "F", "F", "F", "F", "Y", "Y", "Y", "Y", "Y", "Y", "Y", "O", "O", "O", "O", "O", "O", "O", "O", "O", "O", "O", "O", "O", "O", "Y", "Y", "Y", "Y", "Y", "Y", "Y", "F", "F", "F", "F", "F", "F", "F", "Ir", "Ir", "Ir", "Ir", "Ir", "Ir", "Ir", "Ir", "Ir", "Ir", "Ir", "Ir", "Ir", "Ir", "Ir", "Ir", "Ir", "Ir", "Ir", "Ir", "Ir", "Ir", "Ir", "Ir", "Ir", "Ir", "Ir", "Ir", "Ir", "Ir", "Ir", "Ir", "Ir", "Ir", "Ir", "Ir", "Ir", "Ir", "Ir", "Ir", "Ir", "Ir", "Ir", "Ir", "Ir", "Ir", "Ir", "Ir", "Ir", "Ir", "Ir", "Ir"], "positions_angstrom": [[-7.573, -0.001, 5.5], [-5.68, 3.278, 5.5], [-3.787, 6.556, 5.5], [-5.68, -3.28, 5.5], [-3.787, -0.001, 5.5], [-1.894, 3.278, 5.5], [-1.894, 9.835, 5.5], [-5.68, 1.092, 6.562], [-3.786, 4.37, 6.562], [-1.894, 7.649, 6.562], [-3.786, -2.187, 6.562], [-1.894, 1.092, 6.562], [-7.572, -2.187, 6.562], [-7.572, 4.37, 6.562], [-3.787, 2.185, 7.126], [-1.894, 5.464, 7.126], [-7.573, 2.185, 7.126], [-1.894, -1.094, 7.126], [-7.573, -4.373, 7.126], [-5.68, -1.094, 7.126], [-5.68, 5.464, 7.126], [-5.679, 1.092, 8.813], [-3.786, 4.371, 8.813], [-1.893, 7.65, 8.813], [-3.786, -2.187, 8.813], [-1.893, 1.092, 8.813], [-7.572, -2.187, 8.813], [-7.572, 4.371, 8.813], [-3.786, 2.185, 9.375], [-1.893, 5.464, 9.375], [-7.572, 2.185, 9.375], [-1.893, -1.094, 9.375], [-7.572, -4.372, 9.375], [-5.679, -1.094, 9.375], [-5.679, 5.464, 9.375], [-7.572, 0.0, 10.426], [-5.679, 3.279, 10.426], [-3.786, 6.558, 10.426], [-5.679, -3.279, 10.426], [-3.786, 0.0, 10.426], [-1.893, 3.279, 10.426], [0.0, 0.0, 10.426], [-3.778, 2.182, 11.837], [-1.881, 5.459, 11.835], [-7.576, 2.181, 11.834], [-1.892, -1.092, 11.824], [-7.568, -4.36, 11.836], [-5.687, -1.096, 11.836], [-5.681, 5.475, 11.836], [-7.58, 0.001, 12.877], [-5.678, 3.28, 12.862], [-3.793, 6.559, 12.866], [-5.672, -3.274, 12.877], [-3.782, 0.012, 12.868], [-1.888, 3.271, 12.876], [-1.886, 9.827, 12.868], [-5.685, 1.089, 13.436], [-3.779, 4.372, 13.428], [-1.911, 7.64, 13.448], [-3.784, -2.16, 13.449], [-1.87, 1.08, 13.448], [-7.568, -2.188, 13.478], [-7.573, 4.374, 13.435], [-7.591, 0.034, 15.16], [-5.671, 3.283, 15.12], [-3.817, 6.545, 15.145], [-5.631, -3.29, 15.157], [-3.777, 0.049, 15.151], [-1.916, 3.248, 15.152], [-1.86, 9.808, 15.151], [-5.688, 1.101, 15.696], [-3.784, 4.367, 15.689], [-1.922, 7.632, 15.718], [-3.784, -2.147, 15.707], [-1.858, 1.077, 15.713], [-7.568, -2.188, 15.716], [-7.562, 4.37, 15.698], [-3.884, 2.233, 16.883], [-1.917, 5.433, 16.693], [-7.48, 2.264, 16.846], [-1.898, -1.096, 16.677], [-7.551, -4.372, 16.666], [-5.686, -1.071, 16.659], [-5.624, 5.365, 16.872], [-11.373, 0.674, 19.287], [-12.541, 3.171, 19.288], [-14.158, 0.931, 19.298], [-15.76, -1.331, 19.289], [-9.789, 2.933, 19.294], [-13.693, 5.688, 19.192], [-15.332, 3.412, 19.287], [-16.91, 1.164, 19.312], [-10.924, 5.451, 19.292], [-12.992, -1.578, 19.197], [-16.504, 5.94, 19.212], [-10.51, 10.23, 19.301], [-12.074, 7.972, 19.272], [-9.922, 1.335, 21.446], [-11.095, 3.863, 21.445], [-12.697, 1.582, 21.446], [-14.302, -0.691, 21.424], [-15.892, -2.954, 21.421], [-12.265, 6.391, 21.406], [-13.857, 4.115, 21.412], [-15.459, 1.836, 21.461], [-9.495, 6.131, 21.459], [-13.432, 8.896, 21.402], [-15.025, 6.629, 21.322], [-16.612, 4.361, 21.428], [-10.651, 8.653, 21.457], [-8.473, 2.009, 23.577], [-9.638, 4.531, 23.577], [-11.239, 2.261, 23.577], [-12.841, -0.009, 23.577], [-14.443, -2.279, 23.577], [-10.802, 7.053, 23.577], [-12.404, 4.783, 23.577], [-14.006, 2.513, 23.577], [-15.608, 0.243, 23.577], [-11.967, 9.575, 23.577], [-13.569, 7.305, 23.577], [-15.171, 5.036, 23.577], [-16.773, 2.766, 23.577], [-11.385, 0.664, 25.791], [-12.55, 3.186, 25.791], [-14.152, 0.916, 25.791], [-15.753, -1.354, 25.791], [-9.783, 2.934, 25.791], [-13.715, 5.708, 25.791], [-15.316, 3.438, 25.791], [-16.918, 1.168, 25.791], [-10.948, 5.456, 25.791], [-12.987, -1.606, 25.791], [-16.481, 5.96, 25.791], [-10.511, 10.248, 25.791], [-12.113, 7.978, 25.791]]}, "structure_relaxed_by_DFT": {"cell_angstrom": [[-1.893, 9.836, 0.0], [-7.572, -6.558, 0.0], [0.0, 0.0, 31.291]], "elements": ["F", "F", "F", "F", "F", "F", "F", "Y", "Y", "Y", "Y", "Y", "Y", "Y", "O", "O", "O", "O", "O", "O", "O", "O", "O", "O", "O", "O", "O", "O", "Y", "Y", "Y", "Y", "Y", "Y", "Y", "F", "F", "F", "F", "F", "F", "F", "F", "F", "F", "F", "F", "F", "F", "Y", "Y", "Y", "Y", "Y", "Y", "Y", "O", "O", "O", "O", "O", "O", "O", "O", "O", "O", "O", "O", "O", "O", "Y", "Y", "Y", "Y", "Y", "Y", "Y", "F", "F", "F", "F", "F", "F", "F", "Ir", "Ir", "Ir", "Ir", "Ir", "Ir", "Ir", "Ir", "Ir", "Ir", "Ir", "Ir", "Ir", "Ir", "Ir", "Ir", "Ir", "Ir", "Ir", "Ir", "Ir", "Ir", "Ir", "Ir", "Ir", "Ir", "Ir", "Ir", "Ir", "Ir", "Ir", "Ir", "Ir", "Ir", "Ir", "Ir", "Ir", "Ir", "Ir", "Ir", "Ir", "Ir", "Ir", "Ir", "Ir", "Ir", "Ir", "Ir", "Ir", "Ir", "Ir", "Ir"], "positions_angstrom": [[-7.573, -0.001, 5.5], [-5.68, 3.278, 5.5], [-3.787, 6.556, 5.5], [-5.68, -3.28, 5.5], [-3.787, -0.001, 5.5], [-1.894, 3.278, 5.5], [-1.894, 9.835, 5.5], [-5.68, 1.092, 6.562], [-3.786, 4.37, 6.562], [-1.894, 7.649, 6.562], [-3.786, -2.187, 6.562], [-1.894, 1.092, 6.562], [-7.572, -2.187, 6.562], [-7.572, 4.37, 6.562], [-3.787, 2.185, 7.126], [-1.894, 5.464, 7.126], [-7.573, 2.185, 7.126], [-1.894, -1.094, 7.126], [-7.573, -4.373, 7.126], [-5.68, -1.094, 7.126], [-5.68, 5.464, 7.126], [-5.679, 1.092, 8.813], [-3.786, 4.371, 8.813], [-1.893, 7.65, 8.813], [-3.786, -2.187, 8.813], [-1.893, 1.092, 8.813], [-7.572, -2.187, 8.813], [-7.572, 4.371, 8.813], [-3.786, 2.185, 9.375], [-1.893, 5.464, 9.375], [-7.572, 2.185, 9.375], [-1.893, -1.094, 9.375], [-7.572, -4.372, 9.375], [-5.679, -1.094, 9.375], [-5.679, 5.464, 9.375], [-7.572, 0.0, 10.426], [-5.679, 3.279, 10.426], [-3.786, 6.558, 10.426], [-5.679, -3.279, 10.426], [-3.786, 0.0, 10.426], [-1.893, 3.279, 10.426], [0.0, 0.0, 10.426], [-3.777, 2.183, 11.797], [-1.881, 5.46, 11.795], [-7.576, 2.18, 11.795], [-1.892, -1.092, 11.786], [-7.568, -4.36, 11.795], [-5.687, -1.097, 11.796], [-5.68, 5.476, 11.796], [-7.578, -0.0, 12.843], [-5.676, 3.28, 12.824], [-3.794, 6.558, 12.832], [-5.671, -3.272, 12.844], [-3.78, 0.014, 12.834], [-1.886, 3.273, 12.842], [-1.882, 9.828, 12.831], [-5.684, 1.089, 13.391], [-3.776, 4.373, 13.384], [-1.91, 7.64, 13.402], [-3.784, -2.157, 13.405], [-1.867, 1.082, 13.402], [-7.568, -2.186, 13.435], [-7.571, 4.378, 13.39], [-7.59, 0.034, 15.103], [-5.67, 3.283, 15.053], [-3.821, 6.544, 15.09], [-5.632, -3.285, 15.101], [-3.775, 0.055, 15.095], [-1.917, 3.247, 15.097], [-1.855, 9.809, 15.093], [-5.685, 1.104, 15.644], [-3.786, 4.366, 15.639], [-1.921, 7.631, 15.654], [-3.784, -2.145, 15.654], [-1.853, 1.079, 15.652], [-7.568, -2.188, 15.671], [-7.556, 4.373, 15.642], [-3.899, 2.248, 16.816], [-1.918, 5.431, 16.617], [-7.462, 2.273, 16.771], [-1.893, -1.094, 16.593], [-7.544, -4.374, 16.593], [-5.682, -1.063, 16.591], [-5.634, 5.352, 16.799], [-11.376, 0.675, 19.256], [-12.548, 3.168, 19.257], [-14.156, 0.93, 19.264], [-15.771, -1.338, 19.254], [-9.8, 2.935, 19.26], [-13.692, 5.684, 19.192], [-15.332, 3.413, 19.253], [-16.919, 1.165, 19.277], [-10.935, 5.445, 19.259], [-12.996, -1.572, 19.195], [-16.521, 5.939, 19.199], [-10.524, 10.239, 19.265], [-12.088, 7.982, 19.241], [-9.926, 1.334, 21.404], [-11.1, 3.862, 21.402], [-12.701, 1.58, 21.404], [-14.3, -0.694, 21.384], [-15.89, -2.954, 21.381], [-12.271, 6.386, 21.372], [-13.865, 4.118, 21.375], [-15.464, 1.837, 21.422], [-9.496, 6.129, 21.419], [-13.433, 8.89, 21.369], [-15.03, 6.629, 21.313], [-16.617, 4.364, 21.387], [-10.658, 8.649, 21.417], [-8.474, 2.007, 23.533], [-9.639, 4.529, 23.533], [-11.241, 2.259, 23.533], [-12.842, -0.011, 23.533], [-14.444, -2.281, 23.533], [-10.804, 7.051, 23.533], [-12.406, 4.781, 23.533], [-14.008, 2.511, 23.533], [-15.609, 0.242, 23.533], [-11.969, 9.573, 23.533], [-13.571, 7.304, 23.533], [-15.172, 5.034, 23.533], [-16.774, 2.764, 23.533], [-11.386, 0.662, 25.747], [-12.551, 3.184, 25.747], [-14.153, 0.914, 25.747], [-15.755, -1.356, 25.747], [-9.785, 2.932, 25.747], [-13.716, 5.706, 25.747], [-15.318, 3.436, 25.747], [-16.92, 1.166, 25.747], [-10.95, 5.454, 25.747], [-12.988, -1.608, 25.747], [-16.483, 5.958, 25.747], [-10.513, 10.246, 25.747], [-12.114, 7.976, 25.747]]}, "run_times": ["search of a film's placings with PET-MAD (136 atoms): 74 s on 16 vCPUs (AMD EPYC).", "r²SCAN+rVV10 relaxation of a slab, 5 runs (52 to 136 atoms): 40 to 889 s each on 16 vCPUs (AMD EPYC, Intel Xeon).", "r²SCAN+rVV10 levels of a slab (136 atoms): 160 s on 16 vCPUs (Intel Xeon)."]}